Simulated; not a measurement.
{"formula": "Sc6RuCu5", "space_group": "Cmmm", "property": "Bader charges", "method": {"name": "r²SCAN, with Bader's analysis of the density", "program": "our DFT code", "known_error": "In our tests on over 100 crystals, our DFT code's and VASP's mean charges of an element differed by 0.01 e in the median, and by about 0.3 e at most, in perchlorates, where our DFT code's match a calculation with all the electrons."}, "notes": ["Sites are numbered by element in the order of the structure's list, and are given only where an element's atoms differ by 0.05 e or more.", "A Bader charge is not an oxidation state: in a salt it's usually smaller, and in an alloy it also counts how the atoms share the space.", "Our own script averages the atoms' charges, and gives any maximum of the density on a bond between two like atoms of a non-metal or metalloid to those atoms.", "Electrons between the atoms, as in an electride, count as an atom's unless the density has a maximum there."], "structure": {"cell": {"a": 4.582, "b": 13.765, "c": 6.413}, "sites": [["Sc", "4k", 0, 0, 0.246], ["Sc", "8n", 0, 0.335, 0.2471], ["Ru", "2b", 0.5, 0, 0], ["Cu", "2c", 0.5, 0, 0.5], ["Cu", "4i", 0, 0.1631, 0], ["Cu", "4j", 0, 0.1658, 0.5]], "relaxed_in": "r²SCAN", "starting_structure": "a calculated one from the Alexandria database"}, "values": {"mean_charges_e": {"Sc": 1.49, "Ru": -2.02, "Cu": -1.39}, "charges_of_unlike_sites_e": {"Cu1": -1.32, "Cu2": -1.36, "Cu3": -1.45}, "mean_basin_volumes_Å3": {"Sc": 11.3, "Ru": 26.2, "Cu": 21.7}}, "ground_state": {"method": "r²SCAN", "program": "our DFT code", "energy_above_hull_meV_per_atom": 5, "magnetic_order": "none"}, "run_times": {"this_property": ["Our DFT code, r²SCAN single point with Bader charges (12 atoms, 432 k-points): 57 s on 4 vCPUs (AMD EPYC)."]}}